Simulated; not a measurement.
{"formula": "CaSnO3", "space_group": "R-3", "property": "point defect", "of": {"defect": "Li on Ca's site"}, "method": {"name": "HSE06 supercell at one k-point, with the atoms held where r²SCAN left them after a search in PBEsol, and corrected for its size", "program": "VASP 6.6.1, with our DFT code for the band gap and the permittivities, and pydefect 0.10.1 for the correction", "known_error": "Only two deep acceptors' levels were checked, which were 0.06 and 0.13 eV deeper than measured; it binds localised holes less deeply than our study in r²SCAN, by up to 2 eV in the widest gaps."}, "notes": ["VASP then ran HSE06 on three of the defect's structures and on the perfect cell, with the atoms held. Those are the states that were stable in r²SCAN or might become so, and the hybrid hasn't tested any other charge. The valence-band top is the perfect cell's highest level, moved by r²SCAN's step from its k-point to the true top, and the gap of 4.8 eV is HSE06's by our DFT code. These values leave out spin–orbit coupling, which hardly changes the ground state's gap.", "This Li has no valence electron left to give once the defect's charge is −1, so at +1 the further holes are on the host's atoms, some of which may have formed a new bond. Only the nearest neighbours are listed, so longer bonds may be left out.", "The remaining notes are on the crystal's structure and ground state.", "A real form can lie above another if it is made at high pressure or temperature. DFT can also misrank two forms, as r²SCAN puts rutile above anatase, and hcp Co above bcc.", "The gap in r²SCAN is typically 20 to 30% too narrow, by our tests."], "caution": "Some of these results are doubtful; see the notes after them.", "structure": {"cell": {"a": 5.502, "c": 15.3}, "sites": [["Ca", "6c", 0, 0, 0.1376], ["Sn", "6c", 0, 0, 0.3456], ["O", "18f", 0.0195, 0.3885, 0.924]], "relaxed_in": "r²SCAN", "starting_structure": "a measured one from the Crystallography Open Database"}, "values": {"host_band_gap_eV": 4.79, "stable_charges": [1, 0, -1], "transition_levels": [{"charges": "+1/0", "above_valence_band_eV": 0.75, "below_conduction_band_eV": 4.05}, {"charges": "0/-1", "above_valence_band_eV": 0.83, "below_conduction_band_eV": 3.97}]}, "ground_state": {"method": "r²SCAN", "program": "our DFT code", "energy_above_hull_meV_per_atom": 13, "magnetic_order": "none"}, "notes_on_the_results": {"notes": ["Charges from +3 to −1 were calculated, in a supercell of 60 atoms whose images lie 9.8 Å apart. There, at one mean-value k-point, away from Γ, VASP relaxed 13 defect structures with PBEsol, and then, with r²SCAN, the best at each charge that the defect held. A relaxation stops, often at its first step in the second functional, once it is predicted to gain under 4 meV more in the first or 8 meV in the second, and that gain is counted. One that runs out of steps may have up to 50 meV left. The size correction (after Kumagai and Oba) uses a static permittivity of 10.1.", "As the Fermi level rises through the gap, the defect's charge goes from +1 to 0, then −1. (+1/0) lies 0.75 eV above the valence-band top and 4.05 eV below the conduction-band bottom. (0/−1) lies 0.83 eV above the valence-band top and 3.97 eV below the conduction-band bottom.", "Counting from the valence-band top, the study from r²SCAN's energies, in the same gap, has (+1/0) unsettled at 0.09 eV; (0/−1) at 1.28 eV. That study's energy at a charge of 0 isn't plain r²SCAN's, whose self-interaction tends to spread a carrier. The trapped hole's energy is taken from its orbital, as calculated in the same structure without that carrier.", "At a charge of −1, it has 3 O at 2.04 Å, where Ca had 6 O at 2.29 to 2.46 Å (of which 3 O are now 2.96 Å away), and lies 0.6 Å off the site. At a charge of 0, with one unpaired electron and 77% of the atoms' spin on one O, it has 3 O at 2.02 Å, where Ca had 6 O at 2.29 to 2.46 Å (of which 3 O are now 3.01 to 3.14 Å away), and lies 0.7 Å off the site. At a charge of +1, it has 5 O at 2.02 to 2.59 Å, where Ca had 6 O at 2.29 to 2.46 Å (of which 1 O is now 2.82 Å away), and lies 0.3 Å off the site, and one O atom has moved 1.1 Å off its site.", "At a charge of +1, HSE06 leaves a force of 0.9 eV/Å, net of any in the perfect cell, on an atom, so that state might gain up to some tenths of an eV by relaxing. With self-interaction taken out, the study in r²SCAN traps a hole 1.28 eV from the valence-band top, at a charge of 0. Methods can differ by half an eV or more on such a carrier, even on one structure.", "The charge 0 is stable by only 0.04 eV, which is within this method's error, so it may not be stable at all. In the study in r²SCAN, the last hole at a charge of +1 is bound hardly more deeply, if at all, than one that traps itself in the perfect crystal, which gains 0.66 eV with its self-interaction avoided. So it may belong or pass to the host, and that charge may not be stable. HSE06 often makes so wide a gap too narrow, by a few tenths of an eV or, in the widest, by over 2 eV, so levels may lie further from one edge or both than is given, and one just inside the true gap may be missed.", "The remaining notes are on the crystal's structure and ground state.", "The crystal lies 13 meV per atom above another structure of this formula, a measured one (COD 9015404) in space group Pnma."]}, "run_times": {"this_property": ["Our DFT code, HSE06 single point with band energies (10 atoms, 50 k-points, bands at 2 k-points): 24 s on 16 vCPUs (AMD EPYC).", "Our DFT code, r²SCAN single point with band energies (10 atoms, 196 k-points, bands at 4 k-points): 8 s on 4 vCPUs (AMD EPYC).", "Our DFT code, r²SCAN DFPT Γ-point phonons, permittivity and Born charges with their ground state (10 atoms, 4×4×4 k-mesh, further k-points of its own for the field's response): 13 s on 16 vCPUs (AMD EPYC).", "pydefect, finite-size charge corrections, 23 runs: 2 to 3 s each on 4 vCPUs (AMD EPYC), summing to 47 s.", "Its runs, timed or not, include those on the perfect crystal, and the semilocal search for the defect's structures."]}}